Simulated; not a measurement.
{"formula": "Sc2SeS", "space_group": "R3m", "property": "plasma frequency and Fermi velocity", "method": {"name": "r²SCAN", "program": "The DFT code and BoltzTraP2 26.3.1", "known_error": "In our tests on 28 metals, its plasma frequencies missed the measured ones by 13% in the median and were mostly too high, most of all in the magnets Fe and FeSn, at 1.7 and 2.6 times the measured."}, "notes": ["BoltzTraP2 interpolated the bands from 728 irreducible k-points. The sums over the Fermi surface are at 300 K, without spin–orbit coupling. The plasma frequency is Drude's, unscreened. All electrons are taken to have one mean free path λ, which isn't calculated. Correlations that make electrons heavier are left out."], "caution": "Some of these results are doubtful; see the notes after them.", "values": {"plasma_frequency_eV": 1.12, "rms_fermi_velocity_1e5_m_per_s": 2.71, "resistivity_times_mean_free_path_1e-16_ohm_m2": 112, "lowest_plasma_frequency_eV": 0.85, "highest_plasma_frequency_eV": 1.24, "resistivity_times_mean_free_path_along_best_axis_1e-16_ohm_m2": 93.0, "resistivity_times_mean_free_path_along_worst_axis_1e-16_ohm_m2": 191}, "structure": {"cell": {"a": 3.685, "c": 19.399}, "sites": [["Sc", "3a", 0, 0, 0], ["Sc", "3a", 0, 0, 0.1853], ["Se", "3a", 0, 0, 0.4241], ["S", "3a", 0, 0, 0.5951]], "relaxed_in": "r²SCAN", "starting_structure": "a calculated one from the Alexandria database"}, "ground_state": {"method": "r²SCAN", "program": "dft", "energy_above_hull_meV_per_atom": 39, "magnetic_order": "none"}, "notes_on_the_results": {"notes": ["The plasma frequency is 1.24 eV in the ab plane and 0.85 along c, with a root mean square of 1.12.", "The resistivity times λ is 93.0 × 10⁻¹⁶ Ω m² in the ab plane and 191 along c, with a harmonic mean of 112.", "In this method it has few carriers, whose number rests on a slight overlap of the bands, so these figures are only rough.", "The remaining notes are on the crystal's structure and ground state.", "The crystal lies 39 meV per atom above another structure of this formula, one built by analogy with a form of Sc₂CSe, in space group P6_3/mmc."]}, "run_times": {"this_property": ["r²SCAN single point with band energies, 5 runs (4 atoms, 578 k-points): from 8 s (bands at 132 k-points) to 19 s (bands at 728 k-points) on 4 vCPUs (AMD EPYC), summing to 61 s.", "BoltzTraP2, band interpolation and Boltzmann transport, 3 runs (4 atoms, 3 bands): from 3 s (132 irreducible k-points) to 5 s (728 irreducible k-points) on 4 vCPUs (AMD EPYC), summing to 11 s.", "Together these used 4.8 vCPU-minutes."]}}